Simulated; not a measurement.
{"formula": "CoNi2Ir", "space_group": "Pmm2", "property": "electric field gradients and quadrupole couplings", "method": {"name": "r²SCAN", "program": "our DFT code", "known_error": "These runs use our DFT code's usual PAW data, as the ground state did."}, "notes": ["The gradients are for atoms at rest. Vzz is the tensor's principal value of largest size. A coupling is the size of eQVzz/h, for the isotope's tabulated quadrupole moment Q (Stone, IAEA, INDC(NDS)-0833, 2021). A site's number counts its element's sites in the structure's order.", "Spin–orbit coupling is left out, which can move the gradients at and beside Ir. In our tests it moved some heavy elements' by next to nothing, and Bi's in Bi₂Se₃ by over half.", "The gradients are those of the magnetic state, whose order, uneven filling of the orbitals or slight distortion can give a site a gradient or an asymmetry that the structure's symmetry forbids. Where it makes a site's atoms differ, the largest is given. An NQR line leaves out the hyperfine field of that order, which would split it.", "The remaining notes are on the crystal's structure and ground state.", "r²SCAN puts the magnetic metals Cr, Fe and Co too low in energy beside many of their compounds, so one that has been made can seem unstable, most of all where that element is among its competing phases.", "The magnetic orders were compared without spin–orbit coupling, which is strong on Ir, and can change which is lowest.", "r²SCAN can give a metal moments that are too large, or that the real one lacks, and can choose the wrong order."], "caution": "Some of these results are doubtful; see the notes after them.", "values": {"sites": {"Co": {"Vzz_1e21_V_per_m2": 1.36, "asymmetry": 0.68, "isotope": "59Co", "quadrupole_coupling_size_MHz": 13.8, "highest_NQR_line_MHz": 2.82}, "Ni1": {"Vzz_1e21_V_per_m2": 1.34, "asymmetry": 0.56, "isotope": "61Ni", "quadrupole_coupling_size_MHz": 5.23, "highest_NQR_line_MHz": 2.75}, "Ni2": {"Vzz_1e21_V_per_m2": -1.02, "asymmetry": 0.54, "isotope": "61Ni", "quadrupole_coupling_size_MHz": 3.99, "highest_NQR_line_MHz": 2.09}, "Ir": {"Vzz_1e21_V_per_m2": -8.42, "asymmetry": 0.4, "Vzz_axis": "along a (towards a neighbouring Ir)", "isotope": "191Ir", "quadrupole_coupling_size_MHz": 166, "highest_NQR_line_MHz": 85.2}}}, "structure": {"cell": {"a": 2.586, "b": 4.123, "c": 4.417}, "sites": [["Co", "1a", 0, 0, 0], ["Ni", "1c", 0.5, 0, 0.486], ["Ni", "1d", 0.5, 0.5, 0.1698], ["Ir", "1b", 0, 0.5, 0.6684]], "relaxed_in": "r²SCAN", "starting_structure": "a calculated one from the Alexandria database"}, "ground_state": {"method": "r²SCAN", "program": "our DFT code", "energy_above_hull_meV_per_atom": 40, "magnetic_order": "ferromagnetic"}, "notes_on_the_results": {"notes": ["By Löwdin's projections in our DFT code, Ir's d orbitals hold 8.05 electrons, and dxy + dx²−y² − (dxz + dyz)/2 − dz² is +0.09, with z along the axis of Vzz. These counts move charge from anions to cations, so they compare only between sites with like neighbours, and to about 0.03 electron. A positive imbalance makes Vzz more positive, but uneven p orbitals, which aren't counted, often outweigh it.", "The gradient at Ir is less sure than the known error says.", "The gradient at Ni1 and Ni2 is less sure than the known error says. In our repeats of gradients over 0.3 × 10²¹ V/m² that passed our other checks, our DFT code's and VASP's sizes differed by over a quarter at 17 of 48 sites of Ni, against 4% of the sites of most other elements.", "At Co, Ni1 and Ni2, a coarser mesh of k-points may change the gradient by up to a quarter, or by 0.04 × 10²¹ V/m² where it is small."]}, "run_times": {"this_property": ["Our DFT code, r²SCAN single point with electric field gradients (4 atoms, 20,520 k-points, spin-polarised): 2.1 min on 16 vCPUs (Intel Xeon).", "Our DFT code, r²SCAN single point with electric field gradients on a coarser k-mesh as a check (4 atoms, 8,008 k-points, spin-polarised): 82 s on 16 vCPUs (Intel Xeon).", "Our DFT code, r²SCAN single point (4 atoms, 4,356 k-points, spin-polarised): 1.9 min on 16 vCPUs (Intel Xeon).", "Together these used 87 vCPU-minutes."]}}